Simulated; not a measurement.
{"formula": "Ba2Zn2P3", "space_group": "C2/m", "property": "dielectric response", "method": {"name": "r²SCAN perturbation theory for the field, and r²SCAN+rVV10 finite displacements for the vibrations, at 0 K", "program": "dft", "known_error": "In our tests against measurements, in r²SCAN, electronic permittivities were typically 5% off (81 crystals)."}, "caution": "Some of these results are doubtful; see the notes after them.", "values": {"static_permittivity": null, "electronic_permittivity": null, "ionic_permittivity": null, "refractive_index": null, "principal_refractive_indices": null, "birefringence": null, "reflectance_below_the_gap": null, "electronic_polarisability_Å3_per_formula_unit": null, "static_permittivity_tensor": null, "electronic_permittivity_tensor": null, "born_charges_e": null, "infrared_active_frequencies_cm-1": null, "permittivity_that_each_adds": null, "other_optical_frequencies_cm-1": null, "highest_polar_longitudinal_frequency_cm-1": null}, "structure": {"cell": {"a": 16.617, "b": 4.233, "c": 11.965, "beta": 126.43}, "sites": [["Ba", "4i", 0.1103, 0, 0.4504], ["Ba", "4i", 0.2297, 0, 0.8331], ["Zn", "4i", 0.0845, 0, 0.1393], ["Zn", "4i", 0.464, 0, 0.1814], ["P", "4i", 0.1006, 0, 0.949], ["P", "4i", 0.361, 0, 0.7257], ["P", "4i", 0.4372, 0, 0.3856]], "relaxed_in": "r²SCAN+rVV10", "starting_structure": "a calculated one, made by putting other elements into a structure from the Materials Project or the Crystallography Open Database and relaxing it with the learned potential PET-OMat"}, "ground_state": {"method": "r²SCAN+rVV10", "program": "dft", "energy_above_hull_meV_per_atom": 29, "magnetic_order": "none"}, "notes_on_the_results": {"notes": ["The numbers that follow are only as calculated, and are too unsure to count as results. In r²SCAN+rVV10 the least direct gap is only 0.26 eV, under our limit of 0.3 eV, below which the response to a field may not be converged.", "Electronic permittivity ε∞, with the ions held: 11.24 along b, and from 9.73 to 11.31 in the plane of a and c, with a mean of 10.76. Well below the gap and above the vibrations, the mean gives a refractive index of 3.280, and the birefringence is 0.243. The least direct gap is only 0.26 eV in r²SCAN+rVV10, whose gaps are usually too narrow, so the electronic permittivity and the figures that grow with it may be too large. In our tests r²SCAN's ε∞ was 7% above measurement in GaAs, but 29% in Cu₂O, whose band edge has d states.", "Born charges in e, as means over directions, with their range over an element's sites: Ba +2.57 to +2.93, Zn +1.75, P −3.21 to −2.68.", "Static permittivity, with the ions free and the cell held: 19.3 along b, and from 19.4 to 24.1 in the plane of a and c, with a mean of 21.0. Of the 10.2 that the ions add to the mean permittivity, 1.76 comes from the vibration at 169 cm⁻¹ (kinetic energy 82% P and 12% Ba), 1.31 from that at 234 cm⁻¹ (80% P and 19% Zn) and 1.28 from that at 129 cm⁻¹ (61% Zn, 20% P and 19% Ba). The lowest vibration that adds 0.1 or more is at 53 cm⁻¹ (59% Ba and 34% Zn), and adds 1.18. The polar vibrations' mean frequency, weighted by what each adds and taken over inverse squares, is 113 cm⁻¹.", "Optical vibrations at Γ, without the longitudinal shift, run from 53 to 408 cm⁻¹, and number 39. The lowest optical vibration's kinetic energy is 59% Ba and 34% Zn, and the highest one's 100% P. With the field that a long polar wave brings, the polar vibrations reach 315 cm⁻¹ at most, so the highest frequency is still the 408 of one that isn't polar.", "The remaining notes are on the crystal's structure and ground state.", "In r²SCAN+rVV10, a gap as narrow as this crystal's is often half the real one, or less."]}, "run_times": {"this_property": ["r²SCAN+rVV10 finite-difference Γ-point phonons with their ground state (14 atoms, 120 k-points): 4.8 min on 16 vCPUs (Intel Xeon).", "r²SCAN DFPT permittivity and Born charges with their ground state (14 atoms, 120 k-points, further k-points of its own for the field's response): 3.5 min on 16 vCPUs (Intel Xeon).", "Together these used 2.2 vCPU-hours."]}}